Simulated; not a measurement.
{"formula": "BiFe2Cl8", "space_group": "C2/m", "property": "magnetic ground state among collinear orders", "method": {"name": "r²SCAN+U+rVV10 (U = 2.5 eV on Fe)", "program": "dft", "known_error": "On oxides and halides with a U in our tests, it told rightly whether a magnet has a net moment or is an antiferromagnet in 158 of 184, missed measured ordered moments by 0.3 μB on average, and gave an order to 10 of 11 that really have none. Its competing phases and elements may have used any of our builds. Put on one zero, their energies agreed within 0.13 meV per atom in nine of ten, but about one magnetic run in fifty ended in another state."}, "notes": ["The moments are spins alone, and a site's is that within a sphere whose radius is about 0.4 of its atom's shortest bond.", "A label such as Cl1 counts that element's sites, in the structure's order.", "The values with spin–orbit coupling rest on a further run, with no atom moved and the spins started along c. All the others leave it out.", "In our tests on five chlorides and bromides, the gap in r²SCAN with a U was up to 1.5 eV too narrow."], "caution": "Some of these results are doubtful; see the notes after them.", "structure": {"cell": {"a": 13.069, "b": 7.358, "c": 6.304, "beta": 96.91}, "sites": [["Bi", "2a", 0, 0, 0], ["Fe", "4i", 0.1917, 0, 0.629], ["Cl", "4i", 0.1812, 0, 0.2637], ["Cl", "4i", 0.3533, 0, 0.7586], ["Cl", "8j", 0.0929, 0.2309, 0.7468]], "relaxed_in": "r²SCAN+U+rVV10 (U = 2.5 eV on Fe)", "starting_structure": "a calculated one from the Alexandria database"}, "values": {"magnetic_order": "antiferromagnetic", "kind_of_order_is_decided_in_this_method": true, "net_moment_μB_per_formula_unit": 0.0, "site_moments_μB": {"Fe": [3.65, -3.65], "Cl1": [0.06, -0.06], "Cl2": [0.12, -0.12], "Cl3": [0.09, -0.09]}, "with_spin_orbit": {"sizes_of_spin_moments_μB": {"Fe": 3.65}}, "without_it_on_the_same_k_points": {"sizes_of_spin_moments_μB": {"Fe": 3.65}}, "list_of_orders": [{"order": "the ground state's order (spins opposed in none of the Fe–Fe pairs at 4.37 Å and all at 5.07 Å)", "energy_meV_per_magnetic_atom": -5.4}, {"order": "spins opposed in half of the Fe–Fe pairs at 4.37 Å and all at 5.07 Å", "energy_meV_per_magnetic_atom": -4.7}, {"order": "spins opposed in all of the Fe–Fe pairs at 4.37 Å and none at 5.07 Å", "energy_meV_per_magnetic_atom": -3.8}, {"order": "spins opposed in all of the Fe–Fe pairs at 4.37 Å and all at 5.07 Å", "energy_meV_per_magnetic_atom": -3.5}, {"order": "parallel spins", "energy_meV_per_magnetic_atom": 0}]}, "ground_state": {"method": "r²SCAN+U+rVV10", "program": "dft", "energy_above_hull_meV_per_atom": 119}, "notes_on_the_results": {"notes": ["By their coarse meshes of k-points, the list's energies can be several meV off.", "Spins are parallel out to 4.37 Å, and opposed in all of the Fe–Fe pairs at 5.08 Å and in all at 6.00 Å.", "This is the lowest state found from 19 collinear starts. The list's distances and energies, per Fe, are from rougher runs with fewer k-points, on the structure relaxed from parallel spins. With the two compared states relaxed and with the full k-points, this state lies 5.5 meV per Fe below parallel spins. The list leaves out further states, from −2.1 up.", "The electrons with a U may settle in several states, and this is the lowest that a search found in this cell."]}}